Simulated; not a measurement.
{"formula": "Ca2SiS4", "space_group": "Pnma", "property": "point defect", "of": {"defect": "V on Ca's site", "site": ["Ca", "4c", 0.227, 0.25, 0.4828]}, "method": {"name": "r²SCAN supercell at one k-point, searched from several starting structures in PBEsol, corrected for its size, and set against HSE06's band edges", "program": "VASP 6.6.1, with our DFT code for the band edges and the permittivity, and pydefect 0.10.1 for the correction", "known_error": "Twenty-nine levels of Ti to Cu, nearly all in tetrahedral semiconductors, were 0.2 eV from measured ones on average, but both in gaps of over 3.5 eV were 0.8 too high; formation energies were 0.5 eV off for Schottky and Frenkel pairs, nearly all in halides, and a like calculation of neutral oxygen vacancies was 0.8 eV off."}, "notes": ["Charges from +3 to −1 were calculated, in a supercell of 56 atoms whose images lie 10.3 Å apart. There, at one mean-value k-point, away from Γ, VASP relaxed 29 defect structures with PBEsol, and then, with r²SCAN, the best at each charge that the defect held. A relaxation stops, often at its first step in the second functional, once it is predicted to gain under 4 meV more in the first or 8 meV in the second, and that gain is counted. One that runs out of steps may have up to 50 meV left. The size correction (after Kumagai and Oba) uses a static permittivity of 7.5 to 8.0 by axis.", "The remaining notes are on the crystal's structure and ground state.", "The gap in r²SCAN is typically 20 to 30% too narrow, by our tests."], "caution": "The crystal's structure or ground state is in some doubt; see the notes after the results.", "values": {"host_band_gap_eV": 4.25, "stable_charges": [2, 1, 0, -1], "transition_levels": [{"charges": "+2/+1", "above_valence_band_eV": 0.28, "below_conduction_band_eV": 3.97}, {"charges": "+1/0", "above_valence_band_eV": 1.33, "below_conduction_band_eV": 2.92}, {"charges": "0/-1", "above_valence_band_eV": 4.13, "below_conduction_band_eV": 0.12}], "formation_energy_with_fermi_level_at_valence_band_top_eV": {"+3": -0.37, "+2": -0.84, "+1": -0.56, "0": 0.77, "-1": 4.9}, "formation_energy_with_fermi_level_in_mid_gap_eV": 0.77, "growth_for_these_energies": {"favours_the_defect": "most", "chemical_potentials_from_elements_at_0_K_eV": {"V": -1.43, "Ca": -3.78}, "in_equilibrium_with": ["solid V₂SiS₄ (structure by analogy)"]}, "unpaired_electrons": {"+2": 1, "+1": 2, "0": 3, "-1": 4}, "capture_of_a_carrier": {"charge_before": 1, "captures": "electron", "zero_phonon_line_eV": 2.92, "relaxation_energy_eV": 0.44, "mean_phonon_energy_meV": 41, "huang_rhys_factor": 10.5, "classical_barrier_to_nonradiative_capture_eV": 3.54, "emission_peak_if_radiative_eV": 2.48, "emission_width_at_300_K_eV": 0.39}}, "structure": {"cell": {"a": 13.585, "b": 8.19, "c": 6.218}, "sites": [["Ca", "4a", 0, 0, 0], ["Ca", "4c", 0.227, 0.25, 0.4828], ["Si", "4c", 0.4067, 0.25, 0.9055], ["S", "4c", 0.0532, 0.25, 0.7223], ["S", "4c", 0.4074, 0.25, 0.2455], ["S", "8d", 0.167, 0.5438, 0.2688]], "relaxed_in": "r²SCAN", "starting_structure": "a calculated one from the Materials Project"}, "ground_state": {"method": "r²SCAN", "program": "our DFT code", "energy_above_hull_meV_per_atom": 0, "magnetic_order": "none"}, "notes_on_the_results": {"notes": ["Aligned by the mean electrostatic potential, HSE06's valence-band top lies 0.44 eV below r²SCAN's, and its conduction-band bottom 0.26 eV above r²SCAN's, whose gap is 3.55 eV with the supercell's settings. Unless it is said below, a deep level stays put while those edges move, so its depth changes by that edge's shift.", "At a charge of +2, with one unpaired electron and 79% of the atoms' spin on one V, it has 6 S at 2.38 to 2.63 Å, where Ca had 6 S at 2.79 to 2.87 Å. At a charge of +1, with two unpaired electrons and 92% of the atoms' spin on one V, it has 6 S at 2.49 to 2.72 Å, where Ca had 6 S at 2.79 to 2.87 Å. At a charge of 0, with three unpaired electrons and 96% of the atoms' spin on one V, it has 6 S at 2.60 to 2.77 Å, where Ca had 6 S at 2.79 to 2.87 Å. At a charge of −1, with four unpaired electrons and 89% of the atoms' spin on one V, it has 6 S at 2.55 to 2.91 Å, where Ca had 6 S at 2.79 to 2.87 Å, and lies 0.3 Å off the site.", "At a charge of +1 the defect can capture an electron from the conduction-band bottom, which frees 2.92 eV. The atoms then move, by 2.0 amu^½ Å in mass-weighted distance, and give 0.44 eV to phonons, so the emission peaks at 2.48 eV. Of that relaxation, 0.18 eV is the correction for the cell's size, mostly for the ions' polarisation beyond it. The motion and its forces are only those within the cell. By the forces that set off that motion, the phonons' mean energy is 41 meV, and so the Huang–Rhys factor is 11. That makes the band 0.32 eV wide at half its height in the cold, and 0.39 eV at 300 K. The two states' parabolas cross 3.5 eV up, which is the classical barrier to capture without light. Any error in HSE06's gap passes into these energies. Stiff modes rule the phonons' mean energy, so the Huang–Rhys factor is a lower bound. This isn't the light of a transition within V's own d or f shells, which wasn't calculated. In our tests in GaN, this method's emission peaks were 0.15 to 0.9 eV too low.", "It didn't settle on every site, so a lower one may have been missed. Where V has a partly filled d or f shell, its levels are less sure, since r²SCAN misplaces such a shell. That near the valence-band top, and at so high a charge, (+2/+1) may not lie in the gap at all, given the error of the correction for the cell's size.", "With the Fermi level less than 0.56 eV above the valence-band top its energy is below zero, so it would form until it had pushed the Fermi level back.", "At a charge of +3, where it isn't stable, the last carriers may be the band's own, which only so small a cell holds near the defect. The size correction reaches 1.5 eV, so the energy at a charge of +3 is less sure. The level (+2/+1) lies inside r²SCAN's own valence band, and would leave the gap if it moved with that edge to HSE06's. The level (0/−1) lies inside r²SCAN's own conduction band, and would leave the gap if it moved with that edge to HSE06's. By this method, the last hole at a charge of +2 is bound hardly more deeply, if at all, than one that traps itself in the perfect crystal, which gains 0.21 eV with its self-interaction avoided. So it may belong or pass to the host, and that charge may not be stable. Only the nearest neighbours are listed, so longer bonds may be left out. HSE06 often makes so wide a gap too narrow, by a few tenths of an eV or, in the widest, by over 2 eV, so levels may lie further from one edge or both than is given, and one just inside the true gap may be missed. The edges' error also passes into the formation energies of charged states, and of those with a shallow or localised carrier.", "The remaining notes are on the crystal's structure and ground state.", "Learned potentials relaxed some other structures of this formula and put them higher, and DFT didn't calculate them, so one may still be lower."]}, "run_times": {"this_property": ["Our DFT code, r²SCAN single point (28 atoms, 18 k-points): 15 s on 4 vCPUs (Intel Xeon 6975P-C).", "Our DFT code, HSE06 single point with band energies (28 atoms, 8 k-points, bands at 1 k-point): 2.2 min on 16 vCPUs (AMD EPYC).", "Our DFT code, r²SCAN single point with band energies (28 atoms, 32 k-points, bands at 4 k-points): 11 s on 16 vCPUs (AMD EPYC).", "Our DFT code, r²SCAN DFPT Γ-point phonons, permittivity and Born charges with their ground state (28 atoms, 18 k-points, further k-points of its own for the field's response): 91 s on 16 vCPUs (AMD EPYC).", "pydefect, finite-size charge corrections, 29 runs: 2 to 3 s each on 4 vCPUs, summing to 66 s.", "Its runs, timed or not, include those on the perfect crystal, and any on an element, but not those behind its hull of competing phases."]}}